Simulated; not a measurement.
{"formula": "LaMg5Ir2", "space_group": "Immm", "property": "plasma frequency and Fermi velocity", "method": {"name": "r²SCAN", "program": "The DFT code and BoltzTraP2 26.3.1", "known_error": "In our tests on 28 metals, its plasma frequencies missed the measured ones by 13% in the median and were mostly too high, most of all in the magnets Fe and FeSn, at 1.7 and 2.6 times the measured."}, "notes": ["BoltzTraP2 interpolated the bands from 524 irreducible k-points. The sums over the Fermi surface are at 300 K, without spin–orbit coupling. The plasma frequency is Drude's, unscreened. All electrons are taken to have one mean free path λ, which isn't calculated. Correlations that make electrons heavier are left out."], "values": {"plasma_frequency_eV": 4.13, "rms_fermi_velocity_1e5_m_per_s": 6.14, "resistivity_times_mean_free_path_1e-16_ohm_m2": 18.7, "lowest_plasma_frequency_eV": 3.97, "highest_plasma_frequency_eV": 4.29, "resistivity_times_mean_free_path_along_best_axis_1e-16_ohm_m2": 16.2, "resistivity_times_mean_free_path_along_worst_axis_1e-16_ohm_m2": 21.9}, "structure": {"cell": {"a": 4.213, "b": 8.243, "c": 9.772}, "sites": [["La", "2a", 0, 0, 0], ["Mg", "2d", 0.5, 0, 0.5], ["Mg", "8l", 0, 0.1804, 0.3296], ["Ir", "4j", 0.5, 0, 0.2313]], "relaxed_in": "r²SCAN", "starting_structure": "a calculated one from the Alexandria database"}, "ground_state": {"method": "r²SCAN", "program": "dft", "energy_above_hull_meV_per_atom": 13, "magnetic_order": "none"}, "notes_on_the_results": {"notes": ["The plasma frequency is 4.29 eV along a, 4.11 along c and 3.97 along b, with a root mean square of 4.13. On their own k-mesh, these sums have 0.37 states per eV and atom at the Fermi level.", "The resistivity times λ is 16.2 × 10⁻¹⁶ Ω m² along a, 18.9 along c and 21.9 along b, with a harmonic mean of 18.7."]}, "run_times": {"this_property": ["r²SCAN single point with band energies (8 atoms, 288 k-points, bands at 78 k-points): 16 s on 4 vCPUs (AMD EPYC).", "r²SCAN single point with band energies, 4 runs (8 atoms, 288 k-points): from 8 s (bands at 192 k-points) to 14 s (bands at 320 k-points) on 16 vCPUs (AMD EPYC), summing to 46 s.", "BoltzTraP2, band interpolation and Boltzmann transport, 3 runs (8 atoms, 4 bands): from 5 s (78 irreducible k-points) to 7 s (524 irreducible k-points) on 4 vCPUs (Intel Xeon), summing to 17 s.", "Together these used 14 vCPU-minutes."]}}